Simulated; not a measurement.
{"formula": "SrYAgTe3", "space_group": "P2_1/m", "property": "refractive index and optical absorption", "method": {"name": "r²SCAN+rVV10 by independent particles, moved to HSE06's gap, without excitons, local fields, phonons or spin–orbit coupling", "program": "dft", "known_error": "In our tests on 54 crystals with direct gaps over 1.2 eV, it missed the refractive index measured below the gap by 3% on average, while Abbe numbers were about a quarter too high, and absorption near the edge was often only half the measured."}, "notes": ["If p, d or f levels of Te form a band edge, spin–orbit coupling mixes them, which can brighten a weak or forbidden transition, though not one that parity forbids, and can shrink the spread between polarisations.", "The onsets share the error of HSE06's gap. In our tests on 80 compounds of Cu or Ag, HSE06 missed the measured gap by 0.35 eV on average, and was usually too narrow.", "The remaining notes are on the crystal's structure and ground state.", "r²SCAN+rVV10 puts Cu's and Ag's filled d levels too high, so such a compound's gap is typically 0.6 to 1.1 eV too narrow, and can close.", "With spin–orbit coupling a gap in r²SCAN+rVV10 is usually too narrow, so it needn't be nearer the real one than the gap without."], "caution": "Some of these results are doubtful; see the notes after them.", "structure": {"cell": {"a": 8.887, "b": 4.399, "c": 9.931, "beta": 104.14}, "sites": [["Ag", "2e", 0.0811, 0.25, 0.082], ["Sr", "2e", 0.1962, 0.25, 0.751], ["Y", "2e", 0.6774, 0.25, 0.6661], ["Te", "2e", 0.0929, 0.25, 0.3694], ["Te", "2e", 0.5668, 0.25, 0.3434], ["Te", "2e", 0.7408, 0.25, 0.9816]], "relaxed_in": "r²SCAN+rVV10", "starting_structure": "a calculated one from the Open Quantum Materials Database"}, "values": {"refractive_index_at_long_wavelengths": 2.78, "electronic_permittivity": 7.74, "refractive_index_at_589_nm": 3.16, "refractive_index_at_589_nm_by_polarisation": {"at 23° from c": 3.12, "at 37° from a": 3.18, "along b": 3.2}, "birefringence_at_long_wavelengths": 0.045, "birefringence_at_589_nm": 0.078, "abbe_number": null, "onset_of_direct_absorption_at_1_per_μm_eV": 1.84, "onset_above_band_gap_eV": 0.61, "onset_of_direct_absorption_at_10_per_μm_eV": 2.84, "direct_absorption_at_589_nm_per_μm": 1.5, "efficiency_of_an_ideal_solar_cell_0.5_μm_thick_by_direct_absorption_percent": 16.6}, "ground_state": {"method": "r²SCAN+rVV10", "program": "dft", "energy_above_hull_meV_per_atom": 0, "magnetic_order": "none"}, "notes_on_the_results": {"notes": ["Every transition is moved up by 0.35 eV, which makes the least direct gap 1.29 eV, as in HSE06. The band gap in HSE06 is 1.23 eV, and without phonons nothing is absorbed between the two.", "The transition across r²SCAN+rVV10's least direct gap, at Γ, is forbidden or nearly so: its Kane energy 2|p|²/m is under 0.01 eV. The first transition at that point whose mean Kane energy is 1 eV or more lies 1.12 eV higher.", "Direct absorption that is under 1 per μm, but can still matter in a thick piece, begins at the least direct gap of 1.29 eV.", "Some polarisation reaches 1 per μm at 1.68 eV, and at 2.09 eV all of them do, a spread of 0.41 eV. The first polarisation lies along b and the last at 29° from a, 90° apart.", "Up to 8 eV, the mean ε₂, smoothed by 0.1 eV, has a peak of 10 at 3.2 eV.", "Light of 589 nm lies above the direct gap, so the index there is the real part of a complex one, which we haven't tested and which can change fast with the wavelength. The mean index rises by 0.3796 from 656 to 486 nm, for an Abbe number of 5.7, which doesn't count, since the crystal absorbs at or near those wavelengths.", "Sunlight (AM1.5G) offers 38.6 mA/cm² above the band gap of 1.23 eV, of which a film 500 nm thick on a mirror, with no reflection at its front, absorbs 19.7 by direct transitions. With only the radiative loss of a perfect absorber with that gap, a film's efficiency would be 16.6%.", "Spin–orbit coupling, which is left out, narrows the least direct gap by 0.18 eV, and may move the onsets by as much. The absorption at 589 nm could then be much stronger.", "The remaining notes are on the crystal's structure and ground state.", "The crystal's relaxation moved far from the starting structure."]}, "run_times": {"this_property": ["HSE06 single point with band energies (12 atoms, 48 k-points, bands at 2 k-points): 29 s on 32 vCPUs (Intel Xeon).", "HSE06 single point (12 atoms, 48 k-points): 42 s on 32 vCPUs (Intel Xeon).", "r²SCAN+rVV10 single point with independent-particle optics (12 atoms, 80 k-points, 174 bands, k·p interpolation between the k-points): 2.2 min on 4 vCPUs (Intel Xeon).", "r²SCAN+rVV10 single point with independent-particle optics (12 atoms, 80 k-points, 1 k-point for the optics, 40 empty bands): 20 s on 16 vCPUs (Intel Xeon).", "Together these used 52 vCPU-minutes."]}}